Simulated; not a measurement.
{"formula": "SrMg2MnSe4", "space_group": "Cmcm", "property": "effective masses", "method": {"name": "r²SCAN without spin–orbit coupling or phonons, as the bare bands' conductivity masses, averaged over each edge's carriers at 300 K", "program": "The DFT code and BoltzTraP2 26.3.1", "known_error": "We have no test on magnets, whose masses depend strongly on the functional."}, "notes": ["A carrier's mass is the harmonic mean over directions.", "The distance to the next band is the least at one k-point, among the states within 0.1 eV of the edge.", "The masses are averaged over magnetic domains.", "The moments are held in their order, which a real crystal may have lost at 300 K. Another order, even of nearly the same energy, can halve or double a heavy mass.", "The remaining notes are on the crystal's structure and ground state.", "r²SCAN can choose the wrong magnetic order, or give one to a crystal that really has none."], "caution": "The crystal's structure or ground state is in some doubt; see the notes after the results.", "values": {"electron_mass_mₑ": 1.3, "electron_masses_by_direction_mₑ": {"along a": 0.84, "along b": 1.8, "along c": 2.0}, "electron_density_of_states_mass_mₑ": 1.3, "effective_density_of_conduction_states_at_300_K_per_cm3": 3.8e+19, "distance_to_the_next_conduction_band_of_its_spin_eV": 0.03, "hole_mass_mₑ": 1.3, "hole_masses_by_direction_mₑ": {"along c": 0.55, "along a": 3.1, "along b": 4.3}, "hole_density_of_states_mass_mₑ": 1.7, "effective_density_of_valence_states_at_300_K_per_cm3": 5.5e+19, "distance_to_the_next_valence_band_of_its_spin_eV": 0.15}, "structure": {"cell": {"a": 4.023, "b": 13.53, "c": 13.909}, "sites": [["Sr", "4c", 0, 0.1265, 0.25], ["Mg", "8f", 0, 0.3747, 0.0497], ["Mn", "4c", 0, 0.8504, 0.25], ["Se", "4a", 0, 0, 0], ["Se", "4c", 0, 0.4543, 0.25], ["Se", "8f", 0, 0.2621, 0.611]], "relaxed_in": "r²SCAN", "starting_structure": "a calculated one from the Alexandria database"}, "ground_state": {"method": "r²SCAN", "program": "dft", "energy_above_hull_meV_per_atom": 92, "magnetic_order": "antiferromagnetic"}, "notes_on_the_results": {"notes": ["The magnetic cell is twice as large as the crystal's primitive cell. That folds the bands, so the next band can be the same one, brought from another wavevector.", "The remaining notes are on the crystal's structure and ground state.", "Without a U, the gap in r²SCAN of a compound with moments on an open d shell can be several times too narrow."]}, "run_times": {"this_property": ["r²SCAN single point with band energies, 5 runs (32 atoms, 48 k-points, spin-polarised): from 82 s (bands at 32 k-points) to 9.2 min (bands at 320 k-points) on 16 vCPUs (AMD EPYC), summing to 28 min.", "BoltzTraP2, band interpolation and Boltzmann transport (32 atoms, 18 bands, 471 irreducible k-points): 7 s on 4 vCPUs (AMD EPYC).", "Together these used 7.4 vCPU-hours."]}}